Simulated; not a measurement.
{"material": "amorphous Zr₄₂Te₅₈ oxide", "nominal_atomic_percent": {"O": 66.67, "Te": 19.33, "Zr": 14.0}, "how_its_cells_were_made": "The learned potential PET-MAD-S 1.6 cooled 6 melts of about 100 atoms (starting temperature 3300 to 3800 K) at 73 to 83 K/ps, with its pressure corrected to DFT's, to 45% of their starting temperature, and then to 300 K in a few ps. VASP, in r²SCAN+rVV10 without spin, then relaxed each glass's atoms and volume at 0 K. Springs kept the hot anions from pairing. So fast a quench leaves more disorder than a real glass has, and the composition may really crystallise or unmix.", "cell": "Number 6 of 6. One cell's values scatter about the glass's.", "atoms_in_the_cell": {"O": 68, "Te": 20, "Zr": 14}, "structure": {"method": "A learned potential's quench, last relaxed in r²SCAN+rVV10 by our DFT code.", "cubic_cell_side_angstrom": 11.546, "positions_angstrom": {"O": [[4.09, 3.53, 7.67], [4.62, 10.08, 3.88], [10.65, 5.91, 1.61], [3.02, 1.73, 6.02], [4.44, 11.03, 6.4], [5.25, 6.44, 1.71], [2.32, 7.8, 10.89], [5.42, 9.96, 9.05], [3.44, 5.98, 6.0], [8.81, 11.29, 5.83], [8.63, 4.98, 11.05], [0.71, 1.69, 9.79], [3.77, 0.76, 8.54], [2.57, 5.57, 1.7], [6.13, 4.01, 1.15], [5.58, 0.44, 10.69], [8.0, 5.69, 2.63], [6.98, 0.43, 7.38], [9.78, 10.01, 9.89], [9.05, 1.52, 8.8], [0.26, 0.59, 5.38], [1.19, 6.75, 3.77], [4.63, 3.21, 10.71], [10.73, 4.33, 9.1], [5.67, 5.7, 10.8], [1.92, 10.73, 6.8], [4.08, 3.04, 1.95], [6.83, 3.5, 8.98], [2.13, 3.68, 4.07], [0.46, 8.63, 8.9], [2.57, 10.4, 9.83], [10.03, 2.4, 11.09], [9.67, 7.27, 9.18], [8.3, 8.85, 5.12], [2.7, 8.74, 5.2], [5.55, 6.14, 7.85], [8.86, 3.8, 7.5], [10.84, 8.32, 0.01], [4.72, 0.15, 1.54], [9.5, 8.15, 2.8], [0.54, 5.9, 10.82], [8.22, 10.33, 2.69], [2.13, 3.46, 0.16], [5.93, 0.95, 4.3], [0.2, 11.16, 11.29], [7.53, 2.29, 11.22], [7.94, 9.42, 7.97], [5.95, 9.03, 1.96], [2.15, 10.06, 0.9], [3.27, 5.32, 10.12], [9.16, 0.1, 0.26], [10.78, 2.45, 6.72], [4.74, 3.59, 4.8], [9.12, 2.13, 4.74], [11.11, 11.38, 8.12], [10.76, 0.93, 2.98], [8.44, 7.43, 0.4], [1.4, 10.31, 3.52], [7.28, 9.77, 11.28], [2.92, 1.0, 3.47], [3.55, 8.11, 7.84], [10.86, 10.03, 1.92], [7.03, 1.14, 1.84], [3.23, 8.18, 2.31], [3.07, 1.01, 11.46], [6.95, 2.85, 6.0], [1.23, 4.15, 6.97], [11.19, 8.54, 5.28]], "Te": [[0.75, 11.23, 1.99], [6.92, 10.88, 9.8], [7.3, 10.26, 6.4], [10.1, 8.92, 8.34], [1.86, 6.46, 9.63], [1.23, 7.64, 5.52], [2.41, 2.43, 10.19], [1.66, 7.15, 1.92], [6.33, 2.83, 4.24], [9.57, 9.79, 4.05], [8.81, 1.81, 1.02], [4.98, 7.85, 2.97], [4.65, 1.44, 7.01], [10.77, 4.35, 7.23], [3.8, 10.75, 11.54], [2.34, 2.55, 2.57], [9.68, 6.28, 3.15], [0.92, 0.79, 7.22], [10.95, 2.09, 4.45], [4.69, 7.22, 6.64]], "Zr": [[8.74, 3.4, 9.62], [4.16, 4.79, 0.56], [5.24, 4.52, 9.09], [10.51, 0.63, 10.04], [5.57, 2.0, 0.56], [2.96, 3.93, 5.95], [6.16, 11.02, 2.8], [9.12, 9.38, 0.68], [0.87, 9.4, 10.72], [8.49, 1.79, 6.79], [3.6, 10.2, 8.13], [10.12, 6.44, 11.01], [7.11, 5.78, 0.66], [2.98, 10.89, 4.72]]}}, "density": {"method": "The volume that VASP's r²SCAN+rVV10 gave after the learned potential's quench.", "known_error": "It was 4% from the measured density (root mean square) in 45 oxide glasses and dense films.", "g_per_cm3": 5.31}, "thermal_conductivity": {"method": "Calculated by the harmonic theory of Allen and Feldman, in r²SCAN+rVV10 without spin, by our plane-wave PAW DFT code. That relaxed the cell's atoms again at its volume, to 0.003 eV/Å, and found its force constants by perturbation theory, at 500 eV and Γ. They were interpolated to 4×4×4 wavevectors, with the long-ranged forces of the Born charges. A mode's diffusivity sums its couplings to the others by the heat flux, and we gave that sum's delta function a Gaussian's standard deviation of 0.97 meV, which is four spacings of the lower half of the modes. The modes have Bose–Einstein statistics, and the structure is frozen at every temperature. Anharmonicity, the long free paths of sound waves, any electrons' heat and a film's interfaces are left out.", "known_error": "It usually reads low, and it failed its check on films. For about 55 bulk oxide glasses at room temperature, it gave a median 0.8 of the measured value, and 0.65 to 1.1 for eight in ten. About a quarter of those were measured as diffusivities, which we multiplied by our own heat capacities. For 19 oxide and nitride films the median was 0.8 too, but that range was 0.5 to 1.6, and it predicted the changes between one laboratory's films no better than assuming none. In–Zn and In–Ga–Zn oxides read 0.45 to 0.75, and no oxide of Hf or Zr could be checked. Other temperatures are nearly unchecked, and the cold values can be much lower still, as Si₃N₄'s was at 100 K.", "at_300_k_w_per_m_k": 0.634, "along_x_y_and_z_at_300_k_w_per_m_k": [0.718, 0.579, 0.607], "by_temperature_w_per_m_k": {"100 K": 0.329, "150 K": 0.446, "200 K": 0.53, "250 K": 0.591, "300 K": 0.634, "400 K": 0.689, "500 K": 0.72, "600 K": 0.739}}, "dielectric_response": {"method": "Perturbation theory in r²SCAN+rVV10 by our DFT code, on a shifted 2×2×2 mesh, with the ions' part from the harmonic modes at Γ. One soft mode can dominate that part in a cell.", "known_error": "These weren't themselves checked against measurements. In 356 oxide cells both constants were a median 2% above those of a method in VASP, whose static constant erred by about 25% against measured oxides. That one was 1.6 to 1.8 times too high for five of nine films with much La or Zr, and only 0.4 to 0.6 of the four highest measured constants, those of Nb₂O₅, SrTa₂O₆, LaLuO₃ and a bismuth borate.", "electronic_dielectric_constant": 4.42, "static_dielectric_constant": 22.3, "mean_born_charges_e": {"O": -2.31, "Te": 4.08, "Zr": 5.4}}, "run_times": ["r²SCAN+rVV10 relaxation, perturbation theory with a field and Allen–Feldman sums in our DFT code (102 atoms): 604 s on 16 vCPUs (AMD EPYC)."]}